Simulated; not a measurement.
{"formula": "Gd2Mo3O12", "space_group": "Pba2", "property": "refractive index and optical absorption", "method": {"name": "r²SCAN by independent particles, moved to HSE06's gap, without excitons, local fields, phonons or spin–orbit coupling", "program": "dft", "known_error": "We have no test on magnets, and in our tests on 54 other crystals with direct gaps over 1.2 eV, it missed the refractive index measured below the gap by 3% on average."}, "notes": ["In a magnet one shift for all transitions is crude, and those within an ion's own shell, which colour many such crystals, are missing. r²SCAN misplaces the f levels of Gd, so the transitions from or to them are unreliable.", "The onsets share the error of HSE06's gap. In our tests on 35 oxides of early transition metals to which it gave over 4 eV, HSE06's gap was always wider than the measured one, mostly an edge of absorption, by 1.0 eV on average.", "The remaining notes are on the crystal's structure and ground state.", "A real form can lie above another if it is made at high pressure or temperature. DFT can also misrank two forms, as r²SCAN puts rutile above anatase, and hcp Co above bcc.", "In a wide-gap oxide of Ti, V, Nb, Ta, Mo or W, the gap in r²SCAN is typically 0 to 15% below the measured edge of absorption, by our tests.", "r²SCAN can choose the wrong magnetic order, or give one to a crystal that really has none."], "caution": "The crystal's structure or ground state is in some doubt; see the notes after the results.", "structure": {"cell": {"a": 10.405, "b": 10.445, "c": 10.711}, "sites": [["Gd", "4c", 0.0075, 0.1886, 0], ["Gd", "4c", 0.1888, 0.5048, 0.4744], ["Mo", "4c", 0.0031, 0.7931, 0.38], ["Mo", "4c", 0.2056, 0.5122, 0.0936], ["Mo", "4c", 0.242, 0.7573, 0.7367], ["O", "4c", 0.0066, 0.3718, 0.4279], ["O", "4c", 0.0223, 0.1958, 0.2184], ["O", "4c", 0.1142, 0.3877, 0.0283], ["O", "4c", 0.1162, 0.1172, 0.4564], ["O", "4c", 0.1233, 0.829, 0.8305], ["O", "4c", 0.1288, 0.9942, 0.0483], ["O", "4c", 0.1451, 0.182, 0.8351], ["O", "4c", 0.1697, 0.6441, 0.6373], ["O", "4c", 0.1567, 0.6643, 0.0421], ["O", "4c", 0.1585, 0.8458, 0.4175], ["O", "4c", 0.1833, 0.3748, 0.6435], ["O", "4c", 0.1925, 0.5107, 0.2566]], "relaxed_in": "r²SCAN", "starting_structure": "a calculated one from the Open Quantum Materials Database"}, "values": {"refractive_index_at_long_wavelengths": 1.92, "electronic_permittivity": 3.69, "refractive_index_at_589_nm": 1.97, "refractive_index_at_589_nm_by_polarisation": {"along a": 1.95, "along b": 1.95, "along c": 1.99}, "birefringence_at_long_wavelengths": 0.034, "birefringence_at_589_nm": 0.038, "abbe_number": 29, "onset_of_direct_absorption_at_1_per_μm_eV": 5.23, "onset_above_band_gap_eV": 0.14, "onset_of_direct_absorption_at_10_per_μm_eV": 5.56, "direct_absorption_at_589_nm_per_μm": 0, "efficiency_of_an_ideal_solar_cell_0.5_μm_thick_by_direct_absorption_percent": 0.0}, "measured": ["Measured: refractive index 1.8762 (orthorhombic, single crystal, at 457.9 nm, middle principal value).", "Measured: refractive index 1.848 (orthorhombic, class mm2, single crystal, at 633 nm, in the basal plane, 300 K).", "Measured: refractive index 1.8915 (orthorhombic, single crystal, at 632.8 nm, greatest principal value).", "Measured: refractive index 1.8758 (orthorhombic, single crystal, at 457.9 nm, least principal value).", "Measured: refractive index 1.8545 (orthorhombic, single crystal, at 532.1 nm, least principal value).", "Measured: refractive index 1.8385 (orthorhombic, single crystal, at 632.8 nm, least principal value)."], "ground_state": {"method": "r²SCAN", "program": "dft", "energy_above_hull_meV_per_atom": 9, "magnetic_order": "antiferromagnetic", "kind_of_order_is_decided_in_this_method": false}, "notes_on_the_results": {"notes": ["Every transition is moved up by 1.06 eV, which makes the least direct gap 5.11 eV, as in HSE06. That is also its band gap, to within 0.02 eV.", "The transition across r²SCAN's least direct gap, at Γ, is forbidden or nearly so: its Kane energy 2|p|²/m is under 0.01 eV. The first transition at that point whose mean Kane energy is 1 eV or more lies 0.66 eV higher.", "The polarisations' onsets lie close together: their spread, from where one reaches 1 per μm to where all do, is 0.05 eV.", "Up to 12 eV, the mean ε₂, smoothed by 0.1 eV, has peaks of 7.0 at 6.1 eV and 4.6 at 8.3 eV.", "The remaining notes are on the crystal's structure and ground state.", "The crystal lies 9 meV per atom above another structure of this formula, a measured one (COD 4002087) in space group C2/c.", "The magnetic order is undecided, since the lowest states are too close to rank with confidence."]}, "run_times": {"this_property": ["HSE06 single point with band energies (68 atoms, 4 k-points, bands at 2 k-points, spin-polarised): 3.4 min on 32 vCPUs (Intel Xeon).", "r²SCAN single point with independent-particle optics (68 atoms, 36 k-points, 18-point k-mesh for the optics, 688 bands, k·p interpolation between the k-points, spin-polarised): 19 min on 16 vCPUs (Intel Xeon).", "r²SCAN single point with independent-particle optics (68 atoms, 36 k-points, 1 k-point for the optics, 283 empty bands, spin-polarised): 42 min on 16 vCPUs (Intel Xeon).", "Together these used 18 vCPU-hours."]}}